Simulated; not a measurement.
{"formula": "Sr3ZnCoO6", "space_group": "C2/c", "property": "relaxed structure and formation energy", "method": {"name": "r²SCAN+U (U = 2.3 eV on Co)", "program": "dft", "known_error": "On oxides and halides with a U in our tests, it missed measured formation enthalpies by 0.03 eV per atom and volumes by 1% on average."}, "notes": ["A learned potential took the relaxation's first steps, and DFT finished it. No distortion of lower symmetry was looked for, except any that an order of spins or orbitals brings, so the crystal may be unstable against one.", "The hull is built from a list of measured and predicted phases of these elements, in the same method. Most of those were relaxed by a learned potential and then loosely by DFT, which in a few left the potential's cell as it was.", "The energies of the metals with a U, and of O₂, F₂ and Cl₂, each have a shift that is fitted to measured formation enthalpies.", "A label such as Sr1 counts that element's sites, in the structure's order.", "The crystal's structure is within 0.1 Å of space group R-3c.", "In our tests on oxides, the gap in r²SCAN with a U missed measured ones by 0.5 eV on average, and was about as often too wide as too narrow.", "r²SCAN+U can choose the wrong magnetic order, or give one to a crystal that really has none.", "With a U, an order of the d orbitals can distort a crystal far more than it really does."], "caution": "Some of these results are doubtful; see the notes after them.", "structure": {"cell": {"a": 9.019, "b": 9.495, "c": 6.632, "beta": 93.65}, "sites": [["Sr", "4e", 0, 0.1143, 0.25], ["Sr", "8f", 0.1827, 0.4318, 0.3858], ["Zn", "4e", 0, 0.7476, 0.25], ["Co", "4c", 0.25, 0.25, 0], ["O", "8f", 0.0702, 0.3442, 0.0441], ["O", "8f", 0.1321, 0.0929, 0.9143], ["O", "8f", 0.2231, 0.3151, 0.7237]], "relaxed_in": "r²SCAN+U (U = 2.3 eV on Co)", "before_relaxation": {"source": "a measured one from the Crystallography Open Database", "space_group": "R-3c", "cell": {"a": 9.552, "c": 10.888}, "sites": [["Sr", "18e", 0.3659, 0, 0.25], ["Zn", "6a", 0, 0, 0.25], ["Co", "6b", 0, 0, 0], ["O", "36f", 0.0229, 0.1696, 0.3915]]}}, "values": {"formation_energy_eV_per_atom": -2.343, "energy_above_hull_meV_per_atom": 0, "band_gap_eV": 1.66, "gap_is_direct": false, "least_direct_gap_eV": 1.74, "density_g_per_cm3": 5.66, "volume_Å3_per_atom": 12.88, "magnetic_order": "antiferromagnetic", "kind_of_order_is_decided_in_this_method": false, "net_moment_μB_per_formula_unit": 0.0, "dimensions_of_bonding": 3, "is_polar": false, "nearest_neighbours_Å": {"Co–O": 1.89, "Zn–O": 2.12, "Sr–O": 2.5}, "neighbours": {"Sr1 and Sr2": "8 O at 2.50 to 2.69 Å", "Zn": "6 O (2 at 2.12, 2 at 2.18 and 2 at 2.19 Å) [distorted ZnO₆ trigonal prism]", "Co": "6 O (2 at 1.89, 2 at 1.90 and 2 at 1.93 Å) [CoO₆ octahedron, angles 86 to 94°]", "O1, O2 and O3": "1 Co at 1.89 to 1.93 Å, 1 Zn at 2.12 to 2.19 Å (Co–O–Zn 83 to 84°) and 4 Sr at 2.50 to 2.69 Å"}, "shortest_distances_of_other_pairs_Å": {"Zn–Co": 2.71, "Sr–Co": 3.16, "Sr–Zn": 3.46, "Sr–Sr": 3.51}, "lowest_mixture_of_other_formulas": [{"formula": "Sr6Co5O15", "space_group": "R3", "share_of_atoms": 0.473, "formation_energy_eV_per_atom": -2.112, "structure_is_from": "the Materials Project"}, {"formula": "SrZnO2", "space_group": "Pnma", "share_of_atoms": 0.364, "formation_energy_eV_per_atom": -2.397, "structure_is_from": "the Materials Project"}, {"formula": "SrO", "space_group": "Fm-3m", "share_of_atoms": 0.109, "formation_energy_eV_per_atom": -3.05, "structure_is_from": "the Materials Project"}, {"formula": "SrO2", "space_group": "C2/c", "share_of_atoms": 0.054, "formation_energy_eV_per_atom": -2.196, "structure_is_from": "OQMD"}], "energy_above_that_mixture_meV_per_atom": -20}, "measured": ["Measured at 295 K, in space group R-3c: a = 9.552 Å and c = 10.888 Å (Wang et al., Journal of Solid State Chemistry, 2013; COD 1562582). The relaxed volume is 1.2% smaller. The relaxed crystal is less symmetric than the measured one: its cell's shape differs by strains of up to 0.9%, and its atoms are displaced by up to 0.05 Å.", "Measured on Sr3ZnCoO6 (R-3c): volume 13.04 Å³/atom (295 K, diffraction)."], "notes_on_the_results": {"notes": ["One compound that might be among its lowest competing phases, Sr₅Co₄O₁₂ (from the Materials Project, space group P-3c1, with 126 atoms in its primitive cell), went uncalculated, so the energy above the hull may be too low.", "The lowest orders that were compared lie within 1 meV per magnetic atom of each other, so in this method the crystal would order only below about 10 K, if at all, unless other pairs of spins couple more strongly.", "The crystal's relaxation began in space group R-3c with 22 atoms in the primitive cell, and didn't keep that symmetry.", "The formation energy is relative to fcc Sr (ferromagnetic in r²SCAN+U, unlike the real metal; the moments lower it by about 8 meV per atom), hcp Zn, Co's fitted energy and O₂'s fitted energy.", "The SrO₂ in the mixture lies 9 meV per atom below a measured form, which is in space group I4/mmm (COD 1010114).", "No other structure of this formula was found to lie lower.", "The magnetic order is undecided, since the lowest states are too close to rank with confidence.", "Occupations of the d shells' natural orbitals, out of 1 for each spin, with U = 2.3 eV on Co: Co, majority 1.00 × 3, 0.55, 0.54 and minority 1.00, 0.99, 0.46, 0.37, 0.19.", "The electrons with a U may settle in several states, and this is the lowest that a search found in this cell. The orbitals with a U have less symmetry than the starting structure, and the atoms were free to follow.", "The band gap is indirect, from the zone-boundary point k = (0.5, 0.5, −0.5) to Γ. The least direct gap lies at the zone-boundary point k = (0.5, 0.5, −0.5). Here k is in the reciprocal axes of the conventional cell."]}, "run_times": {"relaxation_and_ground_state": ["r²SCAN+U single point, 14 runs (22 atoms): from 24 s (36 k-points, light settings) to 2.4 min (36 k-points, spin-polarised) on 4 vCPUs, summing to 17 min.", "r²SCAN+U single point, 16 runs (spin-polarised, light settings): from 20 s (22 atoms, 48 k-points) to 90 s (44 atoms, 54 k-points) on 16 vCPUs, summing to 11 min.", "r²SCAN+U search for the lowest filling of the orbitals, 3 runs (22 atoms, spin-polarised, light settings): from 55 s (12 k-points) to 7.7 min (3×3×3 k-mesh) on 4 vCPUs, summing to 12 min.", "r²SCAN+U relaxation, 5 runs (22 atoms, spin-polarised): from 81 s (36 k-points, 6 steps) to 5.5 min (36 k-points, 14 steps) on 16 vCPUs, summing to 13 min.", "r²SCAN+U single point with band energies, 2 runs (22 atoms, 128 k-points, spin-polarised): 60 s (bands at 81 k-points) and 2.2 min (bands at 146 k-points) on 16 vCPUs.", "Together these used 9.4 vCPU-hours."]}}